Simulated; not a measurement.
{"formula": "Sr4Pd2In3", "space_group": "C2/m", "property": "plasma frequency and Fermi velocity", "method": {"name": "r²SCAN", "program": "The DFT code and BoltzTraP2 26.3.1", "known_error": "In our tests on 28 metals, its plasma frequencies missed the measured ones by 13% in the median and were mostly too high, most of all in the magnets Fe and FeSn, at 1.7 and 2.6 times the measured."}, "notes": ["BoltzTraP2 interpolated the bands from 4424 irreducible k-points. The sums over the Fermi surface are at 300 K, without spin–orbit coupling. The plasma frequency is Drude's, unscreened. All electrons are taken to have one mean free path λ, which isn't calculated. Correlations that make electrons heavier are left out."], "structure": {"cell": {"a": 17.103, "b": 4.326, "c": 8.018, "beta": 111.53}, "sites": [["Sr", "4i", 0.2265, 0, 0.1754], ["Sr", "4i", 0.4225, 0, 0.6296], ["Pd", "4i", 0.4067, 0, 0.0575], ["In", "2a", 0, 0, 0], ["In", "4i", 0.0977, 0, 0.7227]], "relaxed_in": "r²SCAN", "starting_structure": "a calculated one from the Alexandria database"}, "values": {"plasma_frequency_eV": 2.96, "rms_fermi_velocity_1e5_m_per_s": 4.76, "resistivity_times_mean_free_path_1e-16_ohm_m2": 29.5, "lowest_plasma_frequency_eV": 2.39, "highest_plasma_frequency_eV": 3.72, "resistivity_times_mean_free_path_along_best_axis_1e-16_ohm_m2": 19.6, "resistivity_times_mean_free_path_along_worst_axis_1e-16_ohm_m2": 43.9}, "ground_state": {"method": "r²SCAN", "program": "dft", "energy_above_hull_meV_per_atom": 79, "magnetic_order": "none"}, "notes_on_the_results": {"notes": ["The plasma frequency is 3.72 eV along b, 2.58 at 11° from the normal to the ab plane and 2.39 at 11° from a, with a root mean square of 2.96. On their own k-mesh, these sums have 0.45 states per eV and atom at the Fermi level.", "The resistivity times λ is 19.6 × 10⁻¹⁶ Ω m² along b, 35.8 at 14° from c and 43.9 at 14° from the normal to the bc plane, with a harmonic mean of 29.5."]}, "run_times": {"this_property": ["r²SCAN single point with band energies, 11 runs (9 atoms, 160 k-points): from 11 s (bands at 86 k-points) to 61 s (bands at 1,475 k-points) on 16 vCPUs (AMD EPYC), summing to 5.3 min.", "BoltzTraP2, band interpolation and Boltzmann transport, 4 runs (9 atoms, 5 bands): from 4 s (86 irreducible k-points) to 13 s (1,504 irreducible k-points) on 4 vCPUs (AMD EPYC), summing to 26 s.", "BoltzTraP2, band interpolation and Boltzmann transport (9 atoms, 5 bands, 4,424 irreducible k-points): 43 s on 32 vCPUs (Intel Xeon).", "Together these used 1.8 vCPU-hours."]}}